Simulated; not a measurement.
{"formula": "Y4N2Te3", "space_group": "C2/m", "property": "effective masses", "method": {"name": "r²SCAN+rVV10 without spin–orbit coupling or phonons, as the bare bands' conductivity masses, averaged over each edge's carriers at 300 K", "program": "The DFT code and BoltzTraP2 26.3.1", "known_error": "In our tests against HSE06 with spin–orbit coupling, r²SCAN's mean masses were 8% off for the electrons of 12 semiconductors and 13% off for the holes of nine, which were mostly too light."}, "notes": ["A carrier's mass is the harmonic mean over directions.", "The distance to the next band is the least at one k-point, among the states within 0.1 eV of the edge.", "Spin–orbit coupling on its heavy atoms can change the masses markedly.", "Coordinates of k are in the reciprocal axes of the conventional cell.", "The remaining notes are on the crystal's structure and ground state.", "Without spin–orbit coupling, a narrow gap in r²SCAN+rVV10 of a compound of Sb, Te, Hg or Tl can be too wide as well as too narrow."], "caution": "The crystal's structure or ground state is in some doubt; see the notes after the results.", "values": {"electron_mass_mₑ": 0.44, "electron_masses_by_direction_mₑ": {"along b": 0.2, "at 6° from [10−1]": 0.63, "at 27° from the normal to the ab plane": 5.2}, "electron_density_of_states_mass_mₑ": 0.8, "effective_density_of_conduction_states_at_300_K_per_cm3": 1.8e+19, "conduction_bottom_at": "zone-boundary point k = (1, 0, −0.5)", "distance_to_the_next_conduction_band_eV": 1.15, "hole_mass_mₑ": 0.32, "hole_masses_by_direction_mₑ": {"along b": 0.13, "at 23° from c": 0.65, "at 12° from [101]": 4.2}, "hole_density_of_states_mass_mₑ": 0.99, "effective_density_of_valence_states_at_300_K_per_cm3": 2.5e+19, "valence_top_at": "near k = (0.6, 0, 0.41)", "distance_to_the_next_valence_band_eV": 0.2}, "structure": {"cell": {"a": 16.437, "b": 4.066, "c": 7.247, "beta": 104.84}, "sites": [["Y", "4i", 0.2109, 0, 0.1483], ["Y", "4i", 0.4299, 0, 0.2266], ["N", "4i", 0.3188, 0, 0.0089], ["Te", "2a", 0, 0, 0], ["Te", "4i", 0.1427, 0, 0.5426]], "relaxed_in": "r²SCAN+rVV10", "starting_structure": "a calculated one from the Alexandria database"}, "ground_state": {"method": "r²SCAN+rVV10", "program": "dft", "energy_above_hull_meV_per_atom": 87, "magnetic_order": "none"}, "notes_on_the_results": {"notes": ["The remaining notes are on the crystal's structure and ground state.", "The crystal's relaxation moved far from the starting structure.", "Another structure of this formula, one built by analogy with a form of Dy₄N₂Te₃, in space group P2_1/c, lies 86 meV per atom below the crystal."]}, "run_times": {"this_property": ["r²SCAN+rVV10 single point with band energies, 6 runs (9 atoms, 120 k-points): from 11 s (bands at 174 k-points) to 17 s (bands at 320 k-points) on 16 vCPUs (Intel Xeon), summing to 82 s.", "r²SCAN+rVV10 single point with band energies (9 atoms, 120 k-points, bands at 1 k-point): 17 s on 4 vCPUs (Intel Xeon).", "BoltzTraP2, band interpolation and Boltzmann transport (9 atoms, 3 bands, 558 irreducible k-points): 33 s on 4 vCPUs (AMD EPYC).", "Together these used 25 vCPU-minutes."]}}